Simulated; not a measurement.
{"series": "Zr through openings in monolayer 1H-TaS₂", "what_changes": "the opening", "about": "These values are gathered from the members' own records, and the series may have further members that aren't given here. A pair of members is compared in the methods that have both. The methods disagree on it if two put it in opposite orders, each by more than any stated margin, and it's otherwise too close to tell if one is within that margin. Signs are counted likewise. A percentage is null where the mean size is within the margin. Agreement between methods doesn't show that they're right.", "quantities": [{"quantity": "the barrier for one neutral atom to pass through, from where it lands on the upper face (0 where it falls into the opening; a low one can hide a deep trap, as it leaves out the energy to get away), in eV", "methods_and_checks": ["Plane-wave PAW DFT in our DFT code, on a neutral, free-standing sheet. r²SCAN+rVV10 (in TaS₂ and NbS₂, rev-vdW-DF2) relaxed the minima and paths, which the learned potential PET-MAD-S 1.6 proposed, and the other functionals are single points at its structures. The barriers are unchecked, as we found no measured one for a metal's passage through a known opening. Against related measurements, mostly on supported sheets or bulk crystals, r²SCAN+rVV10 missed two of our marks. Taking a top under the free atom's energy plus 0.3 eV as passable, it gave 4 of 5 reported outcomes (3 of them inferred with DFT's help), but not the only one that was blocked, Au at bilayer silica. For K on graphene it gave a binding 46% (0.46 eV) stronger, and a height just over 7% lower, than those on graphite, against marks of 25% and 7%. It met our marks on 6 bond lengths in graphene's holes (1.2% off on average; 4 are EXAFS fits of N-doped carbon powders) and on adatoms' sites and magnetism (5 of 6 right, but not Co's site). The search can miss a lower path or minimum. A second one, with other random starts and twice the effort, moved 5 of 58 random cases' barriers by over 0.1 eV: one down by 0.4 eV (53%), and four up by 8 to 14%. Another learned potential led DFT to a barrier over 0.1 eV lower in 2 of 27 (by 4 to 5%), and to such a deeper minimum in 1 of 28 (by 7% of its binding). Cells about twice as large moved 10 barriers by 0.05 eV on average (1.5% of their mean, but 45% of the smallest), and their binding energies by up to 7%, though the cases that depend most on the k-mesh weren't among them. In 4 cases VASP, on the same structures, differed by up to 0.02 eV in the barrier (at most 8%) and up to 0.13 eV in the binding energy (29% of that one)."], "members": [{"member": "O in place of one S of the upper face", "rev-vdW-DF2": 3.6, "r²SCAN+rVV10": 3.61, "RPBE": 3.09}, {"member": "no defect", "rev-vdW-DF2": 3.92, "r²SCAN+rVV10": 4.2, "RPBE": 3.93}, {"member": "one S vacancy in the upper face", "rev-vdW-DF2": 2.31, "r²SCAN+rVV10": 2.22, "RPBE": 2.08}, {"member": "one Ta vacancy", "note": "A trap lies on the path, out of which the atom has to climb about 3.6 eV in rev-vdW-DF2, more than the barrier from above. In rev-vdW-DF2 the opening holds the atom 5.0 eV more tightly than the perfect sheet does, so getting away costs more than passing.", "rev-vdW-DF2": 0.02, "r²SCAN+rVV10": 0.0, "RPBE": 0.03}, {"member": "two S vacancies, one in each face and as close as they can be", "rev-vdW-DF2": 2.58, "r²SCAN+rVV10": 2.67, "RPBE": 2.67}], "agreement": {"margin": 0.1, "all methods": {"on_each_member's_sign": {"agree": 4, "disagree": 0, "too_close_to_tell": 1}, "on_each_pair's_order": {"agree": 10, "disagree": 0}}, "r²SCAN+rVV10 against rev-vdW-DF2": {"on_each_member's_sign": {"agree": 4, "disagree": 0, "too_close_to_tell": 1}, "on_each_pair's_order": {"agree": 10, "disagree": 0}, "mean_difference": 0.054, "mean_absolute_difference_as_percent_of_the_mean_size": 3.9, "mean_absolute_difference_in_changes_between_members_as_percent_of_their_mean_size": 9.4}, "RPBE against rev-vdW-DF2": {"on_each_member's_sign": {"agree": 4, "disagree": 0, "too_close_to_tell": 1}, "on_each_pair's_order": {"agree": 10, "disagree": 0}, "mean_difference": -0.126, "mean_absolute_difference_as_percent_of_the_mean_size": 6.8, "mean_absolute_difference_in_changes_between_members_as_percent_of_their_mean_size": 15.8}}}, {"quantity": "the atom's binding energy in the deepest minimum that was found at the opening with the sheet's atoms in their places, from the free atom (positive where it binds), in eV", "methods_and_checks": ["Plane-wave PAW DFT in our DFT code, on a neutral, free-standing sheet. r²SCAN+rVV10 (in TaS₂ and NbS₂, rev-vdW-DF2) relaxed the minima and paths, which the learned potential PET-MAD-S 1.6 proposed, and the other functionals are single points at its structures. The barriers are unchecked, as we found no measured one for a metal's passage through a known opening. Against related measurements, mostly on supported sheets or bulk crystals, r²SCAN+rVV10 missed two of our marks. Taking a top under the free atom's energy plus 0.3 eV as passable, it gave 4 of 5 reported outcomes (3 of them inferred with DFT's help), but not the only one that was blocked, Au at bilayer silica. For K on graphene it gave a binding 46% (0.46 eV) stronger, and a height just over 7% lower, than those on graphite, against marks of 25% and 7%. It met our marks on 6 bond lengths in graphene's holes (1.2% off on average; 4 are EXAFS fits of N-doped carbon powders) and on adatoms' sites and magnetism (5 of 6 right, but not Co's site). The search can miss a lower path or minimum. A second one, with other random starts and twice the effort, moved 5 of 58 random cases' barriers by over 0.1 eV: one down by 0.4 eV (53%), and four up by 8 to 14%. Another learned potential led DFT to a barrier over 0.1 eV lower in 2 of 27 (by 4 to 5%), and to such a deeper minimum in 1 of 28 (by 7% of its binding). Cells about twice as large moved 10 barriers by 0.05 eV on average (1.5% of their mean, but 45% of the smallest), and their binding energies by up to 7%, though the cases that depend most on the k-mesh weren't among them. In 4 cases VASP, on the same structures, differed by up to 0.02 eV in the barrier (at most 8%) and up to 0.13 eV in the binding energy (29% of that one)."], "members": [{"member": "O in place of one S of the upper face", "rev-vdW-DF2": 8.03, "r²SCAN+rVV10": 7.53, "RPBE": 7.06}, {"member": "no defect", "rev-vdW-DF2": 7.47, "r²SCAN+rVV10": 6.79, "RPBE": 6.55}, {"member": "one S vacancy in the upper face", "rev-vdW-DF2": 6.82, "r²SCAN+rVV10": 6.34, "RPBE": 6.05}, {"member": "one Ta vacancy", "rev-vdW-DF2": 12.49, "r²SCAN+rVV10": 12.6, "RPBE": 11.59}, {"member": "two S vacancies, one in each face and as close as they can be", "rev-vdW-DF2": 7.28, "r²SCAN+rVV10": 6.93, "RPBE": 6.42}], "agreement": {"margin": 0.1, "all methods": {"on_each_member's_sign": {"agree": 5, "disagree": 0}, "on_each_pair's_order": {"agree": 9, "disagree": 1}}, "r²SCAN+rVV10 against rev-vdW-DF2": {"on_each_member's_sign": {"agree": 5, "disagree": 0}, "on_each_pair's_order": {"agree": 9, "disagree": 1}, "mean_difference": -0.38, "mean_absolute_difference_as_percent_of_the_mean_size": 5.0, "mean_absolute_difference_in_changes_between_members_as_percent_of_their_mean_size": 14.3}, "RPBE against rev-vdW-DF2": {"on_each_member's_sign": {"agree": 5, "disagree": 0}, "on_each_pair's_order": {"agree": 10, "disagree": 0}, "mean_difference": -0.884, "mean_absolute_difference_as_percent_of_the_mean_size": 10.5, "mean_absolute_difference_in_changes_between_members_as_percent_of_their_mean_size": 3.8}}}]}